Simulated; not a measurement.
{"formula": "CePd2Si", "space_group": "Pnma", "property": "electric field gradients and quadrupole couplings", "method": {"name": "r²SCAN", "program": "our DFT code", "known_error": "In our tests on 74 crystals, none a known magnet or with a U, 83 quadrupole couplings lay typically 10% from the measured ones, but small ones can be far off, and in four salts with nearly degenerate d orbitals Fe's Mössbauer splittings were mostly 1.6 to 3 times too large."}, "notes": ["The gradients are for atoms at rest. Vzz is the tensor's principal value of largest size. A coupling is the size of eQVzz/h, for the isotope's tabulated quadrupole moment Q (Stone, IAEA, INDC(NDS)-0833, 2021).", "Spin–orbit coupling is left out, which can move the gradients at and beside Ce. In our tests it moved some heavy elements' by next to nothing, and Bi's in Bi₂Se₃ by over half.", "The gradient at Pd is what is left of large parts that cancel. In our repeats of gradients over 0.3 × 10²¹ V/m² that passed our other checks, our DFT code's and VASP's sizes differed by over a quarter at 3 of 36 sites of Pd and 12 of 55 of Pt.", "The gradients are those of the magnetic state, whose order, uneven filling of the orbitals or slight distortion can give a site a gradient or an asymmetry that the structure's symmetry forbids. Where it makes a site's atoms differ, the largest is given. An NQR line leaves out the hyperfine field of that order, which would split it.", "The remaining notes are on the crystal's structure and ground state.", "r²SCAN leaves the 4f electron of trivalent Ce at the Fermi level, which can make an insulator a metal. A partly filled 4f shell has several states in r²SCAN, and a calculation can end in one that is up to 0.1 eV per atom above the lowest.", "r²SCAN can give a metal moments that are too large, or that the real one lacks, and can choose the wrong order."], "caution": "Some of these results are doubtful; see the notes after them.", "structure": {"cell": {"a": 7.673, "b": 6.84, "c": 5.704}, "sites": [["Ce", "4c", 0.0358, 0.25, 0.1506], ["Pd", "8d", 0.1718, 0.0511, 0.593], ["Si", "4c", 0.3736, 0.25, 0.8461]], "relaxed_in": "r²SCAN", "starting_structure": "a calculated one from the Materials Project"}, "values": {"sites": {"Ce": {"Vzz_1e21_V_per_m2": null}, "Pd": {"Vzz_1e21_V_per_m2": 8.86, "asymmetry": 0.94, "isotope": "105Pd", "quadrupole_coupling_size_MHz": 141, "highest_NQR_line_MHz": 37.7}, "Si": {"Vzz_1e21_V_per_m2": -1.84, "asymmetry": 0.96}}}, "ground_state": {"method": "r²SCAN", "program": "our DFT code", "energy_above_hull_meV_per_atom": 0, "magnetic_order": "antiferromagnetic", "kind_of_order_is_decided_in_this_method": false}, "notes_on_the_results": {"notes": ["In 10²¹ V/m², Vzz comes out as +9.4 (asymmetry 0.61) at Ce. That isn't given as a value, since the f shell may be partly filled, and this calculation can't be relied on for which of its orbitals are filled.", "By Löwdin's projections, Pd's d orbitals hold 9.26 electrons, and dxy + dx²−y² − (dxz + dyz)/2 − dz² is −0.09, with z along the axis of Vzz. These counts move charge from anions to cations, so they compare only between sites with like neighbours, and to about 0.03 electron. A positive imbalance makes Vzz more positive, but uneven p orbitals, which aren't counted, often outweigh it.", "At Si, a coarser mesh of k-points may change the gradient by up to a quarter, or by 0.04 × 10²¹ V/m² where it is small.", "Where the asymmetry is near 1, Vzz's sign and axis say little.", "The remaining notes are on the crystal's structure and ground state.", "The magnetic order is undecided, since the lowest states are too close to rank with confidence."]}, "run_times": {"this_property": ["Our DFT code, r²SCAN single point with electric field gradients, with its SCF unconverged, 2 runs (32 atoms, 168 k-points, spin-polarised): 10 to 17 min each on 16 vCPUs (AMD EPYC).", "Our DFT code, r²SCAN single point with electric field gradients (32 atoms, 168 k-points, spin-polarised): 40 min on 32 vCPUs (AMD EPYC).", "Our DFT code, r²SCAN single point with electric field gradients (32 atoms, 96 k-points, spin-polarised): 45 min on 16 vCPUs (AMD EPYC).", "Our DFT code, r²SCAN single point, with its SCF unconverged (32 atoms, 168 k-points, spin-polarised): 12 min on 16 vCPUs (AMD EPYC).", "Our DFT code, r²SCAN single point (32 atoms, 168 k-points, spin-polarised): 52 min on 32 vCPUs (AMD EPYC).", "Together these used 72 vCPU-hours."]}}